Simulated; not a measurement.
{"formula": "LiBF4", "space_group": "P3_121", "property": "band gap under pressure", "method": {"name": "r²SCAN, from cells of slightly less and more volume with the shape and atoms relaxed, at 0 K", "program": "dft", "known_error": "In our tests of r²SCAN on nine mostly stiff crystals without moments, the gap's dE/d ln V was on average 1.0 eV from the measured one and its dE/dP 7 meV per GPa, though a soft crystal's error per GPa can be many times that."}, "notes": ["The remaining notes are on the crystal's structure and ground state.", "The gap of a halide in r²SCAN is typically 25 to 35% too narrow, by our tests."], "values": {"gap_slope_with_pressure_meV_per_GPa": 274, "gap_slope_with_log_volume_eV": -2.94, "least_direct_gap_slope_with_log_volume_eV": -2.72, "hydrostatic_bulk_modulus_GPa": 10.8}, "structure": {"cell": {"a": 4.815, "c": 10.917}, "sites": [["Li", "3a", 0.4557, 0, "1/3"], ["B", "3b", 0.45, 0, "5/6"], ["F", "6c", 0.0889, 0.6628, 0.2657], ["F", "6c", 0.1529, 0.7418, 0.7983]], "relaxed_in": "r²SCAN", "starting_structure": "a measured one from the Crystallography Open Database"}, "ground_state": {"method": "r²SCAN", "program": "dft", "energy_above_hull_meV_per_atom": 5, "band_gap_eV": 9.42, "magnetic_order": "none"}, "notes_on_the_results": {"notes": ["With 2% less and more volume (steps of 0.02 in ln V), and the shape and atoms relaxed, the pressure changes by +0.23 and −0.20 GPa, which is a bulk modulus of 10.8 GPa. Each 1% of volume changes a by 0.41% and c by 0.17%.", "The r²SCAN gap changes by +60 meV when squeezed and by −58 meV when stretched, so dE/d ln V is −2.94 eV and dE/dP is 273.6 meV per GPa.", "The least direct gap changes by +55 meV when squeezed and by −53 meV when stretched, so its dE/d ln V is −2.72 eV and its dE/dP is 252.8 meV per GPa.", "The remaining notes are on the crystal's structure and ground state.", "The crystal lies 5 meV per atom above another structure of this formula, one from our own calculations in space group Cmcm."]}, "run_times": {"this_property": ["r²SCAN relaxation in a fixed cell, 5 runs (18 atoms, 243 k-points): from 9 s (2 steps) to 17 s (4 steps) on 16 vCPUs (AMD EPYC), summing to 62 s.", "r²SCAN single point with band energies, 3 runs (18 atoms, 75 k-points, bands at 33 k-points): 15 to 16 s each on 4 vCPUs (AMD EPYC), summing to 47 s.", "Together these used 20 vCPU-minutes."]}}